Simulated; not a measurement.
{"formula": "Ir2Cu3Zn3", "space_group": "Pmmm", "property": "Mössbauer parameters", "of": {"nucleus": "193Ir"}, "method": {"name": "r²SCAN", "program": "dft", "known_error": "These runs use's own PAW data, which differ from the ground state's."}, "notes": ["Spin–orbit coupling is left out, which can move the gradients at and beside Ir. In our tests it moved some heavy elements' by next to nothing, and Bi's in Bi₂Se₃ by over half."], "structure": {"cell": {"a": 4.054, "b": 4.095, "c": 6.2}, "sites": [["Ir", "2q", 0, 0, 0.2495], ["Cu", "1e", 0, 0.5, 0], ["Cu", "2t", 0.5, 0.5, 0.2434], ["Zn", "1b", 0.5, 0, 0], ["Zn", "1d", 0.5, 0, 0.5], ["Zn", "1g", 0, 0.5, 0.5]], "relaxed_in": "r²SCAN", "starting_structure": "a calculated one from the Alexandria database"}, "values": {"sites": {"Ir": {"isomer_shift_mm_per_s": -0.82, "quadrupole_splitting_mm_per_s": 0.54, "Vzz_1e21_V_per_m2": 3.41, "asymmetry": 0.32, "Vzz_axis": "along a"}}}, "ground_state": {"method": "r²SCAN", "program": "dft", "energy_above_hull_meV_per_atom": 11, "magnetic_order": "none"}, "notes_on_the_results": {"notes": ["The parameters are for atoms at rest. Velocities are for the γ ray of 73 keV. The splitting has the sign of eQVzz, for the ground level's tabulated quadrupole moment Q of +751 mb (Stone, IAEA, INDC(NDS)-0833, 2021).", "By Löwdin's projections in the DFT code, Ir's d orbitals hold 8.52 electrons, and dxy + dx²−y² − (dxz + dyz)/2 − dz² is −0.09, with z along the axis of Vzz. These counts move charge from anions to cations, so they compare only between sites with like neighbours, and to about 0.03 electron. A positive imbalance makes Vzz more positive, but uneven p orbitals, which aren't counted, often outweigh it.", "The isomer shift is against Ir metal, from the density at the nucleus by a straight line that is fitted to the measured shifts of 7 sites. So few sites make the known error itself unsure, and five of them are complex ions, which we calculated in salts of our own choice."]}, "run_times": {"this_property": ["r²SCAN single point with electric field gradients (8 atoms, 3,600 k-points): 3.0 min on 4 vCPUs (Intel Xeon).", "r²SCAN single point with electric field gradients on a coarser k-mesh as a check (8 atoms, 1,694 k-points): 33 s on 4 vCPUs (Intel Xeon).", "r²SCAN single point (8 atoms, 864 k-points): 48 s on 4 vCPUs (AMD EPYC).", "Together these used 17 vCPU-minutes."]}}